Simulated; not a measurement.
{"fragment": "CO2", "formula": "CO2", "covered_by": "CO*, 4 in the cell, or 3.9 a nm²", "face": "Ir(111)", "about": "Part of a network of reactions for the thermal atomic layer deposition of Ir on itself. The slab was cut from the crystal at rev-vdW-DF2's lattice (a = 3.859 Å), and is 11.1 Å thick, with its lowest 67% of atoms held. In rev-vdW-DF2's tests of this slab with Cl, CO and an adatom, a finer k-mesh than the energies' moved an energy of adsorption by up to 0.02 eV (1.0%), a wider cell (where the site was the same) by 0.05 eV (2.3%), and more held layers by 0.06 eV (2.9%), where the percentages are of those energies' mean size.", "method": "Plane-wave PAW DFT in our DFT code. rev-vdW-DF2 made the structures and vibrations, from starts that learned potentials proposed, and r²SCAN+rVV10, optB88-vdW and RPBE are single points on those structures. optB88-vdW is close kin to rev-vdW-DF2, so their agreement shows little. RPBE has no dispersion, so it binds large fragments too weakly, to the slab and to each other. A star marks what is adsorbed. Energies are electronic, with no zero-point energy unless they say so. PET-MAD ran with D3 dispersion. The slab is Ir96, with its lowest 64 atoms held, in a cell of 1.03 nm² by 27.5 Å, with a dipole correction. Its k-mesh is 2×2 shifted for structures and 3×3 shifted for energies, which are extrapolated from a Gaussian smearing of 0.2 eV. Each energy had a search for lower electronic states. rev-vdW-DF2's also tested for a magnet, and the other methods have spin only where it found one. In a bond or a structure the slab's atoms are marked (s) and the layer's (l), and z is from the slab's highest atom under the layer alone. Atoms count as bonded within 1.22 times the sum of their covalent radii plus 0.1 Å, and hollows of different stacking aren't told apart. Wavenumbers are with the slab held still, so by the reduced mass the stretch of a bond to one of its atoms is too low, by up to about half where that atom is much the lighter. The layer is held still too, so the stretch of a heavy atom's bond to one of its light atoms can be several times too low. The layer's copies are spectators, and whatever the equation names is added to them. Every structure has that same count, which stay whole on the slab but are arranged anew, and its energy is taken against the layer alone, as its own search arranged it, which needn't be the lowest way. What is added can squeeze the spectators into the rest of a small cell, which can cost more than on a wide face at this coverage. Only a metal atom that is added, bare or in a complex, may bond to spectators, and not if one of its ligands is their like. Any other bond to one counts as another species, and so as another step. Whether such a layer would form, or last at a process's temperature, isn't tested here.", "the_layer_alone_in_rev-vdW-DF2": {"copies_by_their_bonds": {"C to 1 Ir": 4}}, "known_errors": ["Against 9 binding energies of H, O and small molecules on Ru, Rh and Ir, derived from measurements, the mean absolute error was 0.33 eV (29% of the mean size) in rev-vdW-DF2, 0.49 (43%) in r²SCAN+rVV10, 0.33 (29%) in optB88-vdW and 0.29 (25%) in RPBE. In rev-vdW-DF2, all of them were too strong. RPBE's error is mostly that of NH₃ and two alkanes, which it binds too weakly or not at all. In rev-vdW-DF2, 7 differences between them of over 0.2 eV (0.61 on average) were 25% off, and 100% had the right sign. So rev-vdW-DF2 missed our pass mark (0.2 eV and 25%, with differences under 50% off and 85% right in sign). Trends between faces are barely tested. No measured case had a halogen, a precursor or a large ligand, or was on Mo or a compound.", "That check is of clean faces. Among spectators only two values were checked, water's binding among O on Ru and CO's barrier to burning among O on Rh (with 0.44 of a layer, against the measured 0.5), and the mean absolute error was 0.18 eV (20% of the mean size) in rev-vdW-DF2, 0.33 (37%) in r²SCAN+rVV10, 0.18 (21%) in optB88-vdW and 0.27 (30%) in RPBE. These are too few for a pass.", "A lower arrangement may exist. A fragment that is no step's reactant has seldom had such a start.", "Of 161 random states and tops on covered faces, a search twice as long from another seed found one lower by over 0.1 eV for 29 (18%), by 1.12 eV at most, and only a higher one for 25. It found one for 1 of the 2 that had none.", "In 14 random cases with no spin in the narrower cells, VASP's r²SCAN+rVV10 gave the saddles' heights over their two ends within 0.008 eV of this program's on average (1.0% of their mean size), and 0.04 eV at worst."], "search": "The learned potential PET-MAD relaxed 72 starts, and then 32 changes to the lowest. Another learned potential relaxed the lowest again. DFT relaxed 5 of the proposed structures.", "reaction": "CO2(g) → CO2*", "its_energy_eV": {"covered": {"rev-vdW-DF2": -0.18, "r²SCAN+rVV10": -0.27, "optB88-vdW": -0.26, "RPBE": 0.15, "range": "0.42 eV, 195% of their mean size (0.09 eV without RPBE)", "signs": "differ, but only by RPBE's"}, "clean": {"rev-vdW-DF2": -0.17, "r²SCAN+rVV10": -0.26, "optB88-vdW": -0.22, "RPBE": 0.1}}, "rise_from_the_clean_face_eV": {"rev-vdW-DF2": -0.01, "r²SCAN+rVV10": -0.01, "optB88-vdW": -0.04, "RPBE": 0.05, "range": "0.09 eV, of values near zero (0.03 eV without RPBE)", "signs": "differ, but only by RPBE's"}, "in_rev-vdW-DF2": {"bonded": "it lies clear of the slab", "bonded_on_the_clean_face": "no bond to the slab", "bonds_to_the_slab_Å": "none, and the nearest contact is 3.81 Å", "own_bonds_Å": {"O1–C2": 1.17, "C2–O3": 1.17}, "bader_charge_e": -0.02, "bader_charges_e": {"O1": -1.09, "C2": 2.17, "O3": -1.09}, "work_function_eV": {"the_layer_alone": 5.99, "with_it": 5.95}, "wavenumbers_cm-1": "17 32 39 70 78 629 630 1316 2334", "to_the_nearest_spectators_Å": ["C2–O(l) 3.01", "C2–O(l) 3.01", "O1–O(l) 3.52"], "structure_Å": "O1 0.00 0.00 3.52; C2 -1.01 0.58 3.57; O3 -2.02 1.17 3.60; O(l) 0.41 3.17 2.99; O(l) -2.54 -1.94 2.99; O(l) 3.02 -1.74 3.00"}, "run_times": ["a search for a fragment's layers with the learned potential PET-MAD (136 atoms): 3,047 s on 16 vCPUs (AMD EPYC).", "anneals by molecular dynamics, and relaxations with a learned potential, and not DFT (104 atoms): 102 s on one shared H100.", "relaxations with a learned potential, and not DFT, 2 runs (104 to 107 atoms): 1 s each on one shared H100.", "rev-vdW-DF2 relaxation of a slab in our DFT code, 9 runs (104 to 107 atoms): 62 to 413 s each on 16 vCPUs (AMD EPYC, Intel Xeon).", "rev-vdW-DF2 single point on a slab in our DFT code, with a search for lower electronic states, 3 runs (104 to 107 atoms): 61 to 556 s each on 16 vCPUs (AMD EPYC, Intel Xeon).", "a search for a fragment's poses with the learned potential PET-MAD (99 atoms): 203 s on 16 vCPUs (AMD EPYC).", "a search for a fragment's poses among spectators with the learned potential PET-MAD (107 atoms): 430 s on 16 vCPUs (Intel Xeon).", "r²SCAN+rVV10 single point on a slab in our DFT code, with a search for lower electronic states, 2 runs (104 to 107 atoms): 226 to 390 s each on 16 vCPUs (AMD EPYC, Intel Xeon).", "optB88-vdW single point on a slab in our DFT code, with a search for lower electronic states, 2 runs (104 to 107 atoms): 69 to 120 s each on 16 vCPUs (AMD EPYC, Intel Xeon).", "RPBE single point on a slab in our DFT code, with a search for lower electronic states, 2 runs (104 to 107 atoms): 55 to 62 s each on 16 vCPUs (AMD EPYC, Intel Xeon).", "rev-vdW-DF2 force constants of an adsorbate by finite differences in our DFT code (107 atoms): 882 s on 16 vCPUs (AMD EPYC)."]}